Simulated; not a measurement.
{"material": "ZrRu on GaN(10-10)", "family": "contacts to nitride semiconductors", "design": {"semiconductor": "GaN", "face": "(10-10)", "contact": "ZrRu"}, "name": "ZrRu on GaN(10-10)", "semiconductor": "GaN", "semiconductor_face": "(10-10)", "contact": "ZrRu", "contact_structure": "relaxed from COD 1539013", "contact_space_group": "Pm-3m", "spin": "none, so any magnetic order is left out", "terminating_element": null, "segregated_element": null, "method": "Periodic cells of alternating semiconductor and contact, each with two interfaces and its own orientation of the contact, which takes the strain. The learned potential PET-MAD chose each cell's endings and arrangement. Our DFT code then relaxed all but the semiconductor's middle in r²SCAN (PAW, 480 eV). A barrier joins r²SCAN's Fermi level to the bulk's HSE06 band edges through the electrostatic potential in that middle, with spin–orbit coupling in the valence edge. It and the interface energy are means of the cell's two interfaces. The interface energy is against the bulk semiconductor and the strained contact, whose strain energy is the learned potential's, at the chemical potentials given, which are in the middle of any range that is left free, and against the pure element for any added atoms. That with no reservoir has each cell at the potentials that favour it least, of those that the two crystals allow. A relaxation has settled once its forces are under 0.12 eV/Å and the next step promises under 0.03 eV, or once they are under 0.35 eV/Å and two steps have gained under 0.03 eV.", "check_against_measurements": {"summary": "This method failed its comparison with measurements on such contacts. Against published electron barriers of 13 contacts on GaN and AlN, it was 1.16 eV off (root mean square), though studies of n-type and p-type layers differ by more than that among themselves. Within one study, the difference between two contacts was 1.00 eV off, which is worse than the 0.42 eV of predicting none. AlGaN₂, BN, most compounds and interface energies are unchecked. That comparison came before the search was made to favour stoichiometric faces, and a rerun of most of its cases was still worse than predicting none. The calculated gaps of GaN and AlN are 3.15 and 5.61 eV, against a measured 3.43 (Liu et al., MRS Proceedings) and 6.02 (Physical Review B 82, 075208, 2010). So these values are this method's, and aren't known to be a real contact's.", "properties": {}}, "notes": ["every interface is clean and at 0 K; the search lets the outer 3 to 4 Å of each crystal mix, which for a reactive metal can take up most or all of the contact, as that may be only 11 Å thick", "the search is short and can miss the lowest arrangement, and the barriers have no image lowering or band bending", "the k-mesh is shifted to leave out the zone's centre, so states at a band's very edge aren't sampled; a negative barrier means that the Fermi level lies in the band, and its size is rough", "VASP supplied the band edges' small steps from the k-mesh to the true extrema, and the spin–orbit shift", "in choosing the cells, any more or less N than a stoichiometric face has was priced at whichever end of the semiconductor's range of chemical potentials favours it least"], "caution": "Some of these results are doubtful; see the notes after them.", "electron_barrier_eV": 0.68, "hole_barrier_eV": 2.48, "hse06_band_gap_eV": 3.15, "interface_energy_J_per_m2": 0.81, "interface_energy_with_no_reservoir_J_per_m2": 1.51, "values_are": "means over the cells", "cells_without_a_result": 0, "barrier_standard_error_eV": 0.27, "barrier_standard_error_is": "from the 0.27 eV by which such a contact's cells usually scatter", "chemical_potentials_against_the_elements_eV": {"Ga": -0.65, "N": -0.65, "Zr": -0.73, "Ru": -0.73}, "cells": [{"contact_face": "(100)", "contact_strains_percent": [6.2, -2.2], "area_angstrom2": 66.2, "formula": "Ga64N64Ru24Zr32", "electron_barrier_eV": 0.68, "hole_barrier_eV": 2.48, "interface_energy_J_per_m2": 0.81, "rough_electron_barriers_at_the_semiconductors_upper_and_lower_faces_from_the_field_in_its_middle_eV": [0.56, 0.79], "k_mesh": [4, 4, 1], "largest_force_eV_per_angstrom": 0.045, "relaxation_settled": true, "thickest_mixed_layer_angstrom": 2.3, "contact_atoms": 56, "contact_atoms_over_3.6_angstrom_from_the_semiconductors": 33, "structure_from_the_learned_potential": {"lattice_angstrom": [[6.377, 0.0, 0.0], [0.0, 10.388, 0.0], [-1.732, -3.923, 38.139]], "species": ["Zr", "Zr", "Zr", "Zr", "Zr", "Zr", "Ru", "Ru", "Ru", "Ru", "Ru", "Ru", "Zr", "Zr", "Zr", "Zr", "Zr", "Zr", "N", "N", "Ga", "Ga", "Ga", "Ga", "N", "N", "N", "N", "Ga", "Ga", "N", "N", "Ga", "Ga", "N", "N", "Ga", "Ga", "N", "N", "Ga", "Ga", "N", "N", "Ga", "Ga", "N", "N", "Ga", "Ga", "N", "N", "N", "N", "Ga", "Ga", "Ga", "Ga", "Ga", "N", "Ga", "N", "Ga", "N", "Ga", "N", "Ga", "N", "Ga", "N", "Ga", "N", "Ga", "N", "Ga", "N", "Ga", "N", "Ga", "N", "Ga", "N", "Ga", "N", "Ga", "N", "Ga", "N", "Ga", "N", "Ga", "N", "Ga", "N", "Ga", "N", "Ga", "N", "Ga", "N", "Ga", "N", "Ga", "N", "Ga", "N", "Ga", "N", "Ga", "N", "Ga", "N", "Ga", "N", "Ga", "N", "Ga", "N", "Ga", "N", "Ga", "N", "Ga", "Ga", "Ga", "N", "Ga", "N", "N", "N", "Ga", "Ga", "N", "N", "Ga", "N", "N", "Ga", "Zr", "Ga", "Ga", "N", "Zr", "N", "Ga", "Ga", "N", "Zr", "Zr", "Zr", "Zr", "N", "Zr", "Zr", "Ru", "Ru", "Ru", "Ru", "Ru", "Ru", "Zr", "Zr", "Zr", "Zr", "Zr", "Zr", "Ru", "Ru", "Ru", "Ru", "Ru", "Ru", "Zr", "Zr", "Zr", "Zr", "Zr", "Zr", "Ru", "Ru", "Ru", "Ru", "Ru", "Ru"], "cartesian_positions_angstrom": [[6.381, 3.694, -17.038], [3.192, 3.694, -17.036], [3.19, 7.208, -17.037], [6.378, 7.208, -17.037], [6.38, 0.243, -16.843], [3.192, 0.243, -16.842], [1.592, 5.453, -15.63], [4.781, 5.452, -15.63], [1.592, 1.966, -15.285], [4.781, 1.966, -15.289], [4.78, 8.911, -15.284], [1.592, 8.911, -15.284], [6.378, 3.88, -13.795], [3.189, 3.88, -13.795], [3.187, 6.971, -13.736], [6.376, 6.971, -13.736], [0.001, 0.269, -13.468], [3.189, 0.267, -13.469], [1.594, 5.418, -13.454], [4.782, 5.418, -13.454], [4.786, 2.362, -12.032], [1.6, 2.361, -12.032], [1.598, 8.495, -12.013], [4.787, 8.495, -12.013], [1.594, 0.307, -11.959], [4.782, 0.307, -11.96], [4.783, 3.166, -10.122], [1.595, 3.166, -10.123], [1.593, 10.405, -10.028], [4.782, 10.405, -10.028], [4.783, 8.47, -10.031], [1.594, 8.47, -10.031], [1.594, 5.056, -10.007], [4.782, 5.056, -10.007], [6.376, 5.824, -9.317], [3.188, 5.824, -9.317], [3.189, 7.81, -9.212], [6.377, 7.81, -9.212], [3.188, 0.649, -9.155], [-0.001, 0.649, -9.155], [3.189, 2.564, -9.173], [6.378, 2.564, -9.173], [3.188, 8.404, -7.359], [6.377, 8.404, -7.359], [6.376, 5.177, -7.326], [3.188, 5.177, -7.326], [3.188, 3.241, -7.361], [6.376, 3.241, -7.361], [3.188, 10.363, -7.316], [0.0, 10.363, -7.316], [1.594, 5.833, -6.469], [4.782, 5.833, -6.469], [4.782, 0.632, -6.429], [1.594, 0.632, -6.429], [1.595, 7.795, -6.431], [4.783, 7.795, -6.431], [1.594, 2.584, -6.424], [4.783, 2.584, -6.424], [4.783, -0.005, -4.578], [4.782, 8.426, -4.605], [4.783, 5.192, -4.585], [4.782, 3.241, -4.609], [1.595, -0.005, -4.578], [1.594, 8.426, -4.605], [1.594, 5.192, -4.585], [1.594, 3.241, -4.609], [3.188, 7.792, -3.682], [3.188, 5.836, -3.682], [3.188, 2.599, -3.682], [3.188, 0.642, -3.682], [6.377, 7.792, -3.682], [6.377, 5.836, -3.682], [6.377, 2.599, -3.682], [6.377, 0.642, -3.682], [6.377, 0.002, -1.841], [6.377, 8.433, -1.841], [6.377, 5.196, -1.841], [6.377, 3.239, -1.841], [3.188, 0.002, -1.841], [3.188, 8.433, -1.841], [3.188, 5.196, -1.841], [3.188, 3.239, -1.841], [4.783, 7.792, -0.92], [4.783, 5.836, -0.92], [4.783, 2.599, -0.92], [4.783, 0.642, -0.92], [1.594, 7.792, -0.92], [1.594, 5.836, -0.92], [1.594, 2.599, -0.92], [1.594, 0.642, -0.92], [1.594, 0.002, 0.92], [1.594, 8.433, 0.92], [1.594, 5.196, 0.92], [1.594, 3.239, 0.92], [4.783, 0.002, 0.92], [4.783, 8.433, 0.92], [4.783, 5.196, 0.92], [4.783, 3.239, 0.92], [6.377, 7.792, 1.841], [6.377, 5.836, 1.841], [6.377, 2.599, 1.841], [6.377, 0.642, 1.841], [3.188, 7.792, 1.841], [3.188, 5.836, 1.841], [3.188, 2.599, 1.841], [3.188, 0.642, 1.841], [3.188, 0.002, 3.682], [3.188, 8.433, 3.682], [3.188, 5.196, 3.682], [3.188, 3.239, 3.682], [6.377, 0.002, 3.682], [6.377, 8.433, 3.682], [6.377, 5.196, 3.682], [6.377, 3.239, 3.682], [1.601, 7.796, 4.573], [1.592, 5.84, 4.607], [1.603, 2.603, 4.594], [1.593, 0.648, 4.61], [4.786, 7.787, 4.557], [4.78, 5.832, 4.604], [4.77, 2.59, 4.6], [4.778, 0.636, 4.63], [4.768, 5.166, 6.416], [1.592, 5.175, 6.419], [1.568, 10.443, 6.429], [4.821, 8.426, 6.4], [4.773, 10.403, 6.464], [1.631, 3.236, 6.47], [4.716, 3.232, 6.473], [1.63, 8.453, 6.451], [6.365, 2.802, 7.298], [3.262, 7.623, 7.299], [3.179, 5.725, 7.334], [6.366, 5.774, 7.34], [0.031, 7.724, 7.294], [6.362, 0.778, 7.362], [3.17, 0.607, 7.464], [3.168, 2.617, 7.536], [2.914, 9.528, 9.049], [6.321, 5.37, 9.29], [3.122, 5.359, 9.297], [6.305, 3.253, 9.375], [6.25, 1.169, 9.415], [3.118, 3.272, 9.428], [6.235, 8.828, 9.466], [3.108, 1.468, 10.32], [3.047, 8.501, 11.097], [1.491, 3.539, 11.109], [4.716, 3.556, 11.111], [4.628, 6.863, 11.302], [1.476, 6.861, 11.317], [6.241, 8.36, 11.365], [4.677, 10.017, 11.608], [1.42, 10.047, 11.651], [6.249, 1.695, 12.897], [3.069, 5.039, 12.94], [6.258, 5.034, 12.958], [3.065, 1.704, 12.943], [3.052, 8.371, 13.275], [6.241, 8.332, 13.425], [4.666, 3.267, 14.509], [1.471, 3.264, 14.512], [4.65, 6.672, 14.725], [1.471, 6.67, 14.728], [4.656, 10.216, 14.706], [1.462, 10.212, 14.722], [3.059, 4.965, 16.277], [3.059, 1.55, 16.213], [3.056, 8.44, 16.37], [6.247, 4.966, 16.278], [6.246, 1.551, 16.213], [6.244, 8.435, 16.416], [1.466, 3.252, 17.837], [1.463, 10.177, 17.909], [1.464, 6.72, 17.985], [4.653, 3.253, 17.836], [4.655, 10.177, 17.904], [4.655, 6.721, 17.983], [3.054, 4.999, 19.545], [3.054, 1.538, 19.431], [3.054, 8.413, 19.584], [6.242, 5.0, 19.546], [6.242, 1.538, 19.431], [6.242, 8.409, 19.598]]}, "structure_relaxed_in_r2scan": {"lattice_angstrom": [[6.377, 0.0, 0.0], [0.0, 10.388, 0.0], [-1.817, -3.925, 38.008]], "species": ["Zr", "Zr", "Zr", "Zr", "Zr", "Zr", "Ru", "Ru", "Ru", "Ru", "Ru", "Ru", "Zr", "Zr", "Zr", "Zr", "Zr", "Zr", "N", "N", "Ga", "Ga", "Ga", "Ga", "N", "N", "N", "N", "Ga", "Ga", "N", "N", "Ga", "Ga", "N", "N", "Ga", "Ga", "N", "N", "Ga", "Ga", "N", "N", "Ga", "Ga", "N", "N", "Ga", "Ga", "N", "N", "N", "N", "Ga", "Ga", "Ga", "Ga", "Ga", "N", "Ga", "N", "Ga", "N", "Ga", "N", "Ga", "N", "Ga", "N", "Ga", "N", "Ga", "N", "Ga", "N", "Ga", "N", "Ga", "N", "Ga", "N", "Ga", "N", "Ga", "N", "Ga", "N", "Ga", "N", "Ga", "N", "Ga", "N", "Ga", "N", "Ga", "N", "Ga", "N", "Ga", "N", "Ga", "N", "Ga", "N", "Ga", "N", "Ga", "N", "Ga", "N", "Ga", "N", "Ga", "N", "Ga", "N", "Ga", "N", "Ga", "N", "Ga", "Ga", "Ga", "N", "Ga", "N", "N", "N", "Ga", "Ga", "N", "N", "Ga", "N", "N", "Ga", "Zr", "Ga", "Ga", "N", "Zr", "N", "Ga", "Ga", "N", "Zr", "Zr", "Zr", "Zr", "N", "Zr", "Zr", "Ru", "Ru", "Ru", "Ru", "Ru", "Ru", "Zr", "Zr", "Zr", "Zr", "Zr", "Zr", "Ru", "Ru", "Ru", "Ru", "Ru", "Ru", "Zr", "Zr", "Zr", "Zr", "Zr", "Zr", "Ru", "Ru", "Ru", "Ru", "Ru", "Ru"], "cartesian_positions_angstrom": [[6.379, 3.724, -17.021], [3.185, 3.724, -17.021], [3.186, 7.276, -17.037], [6.378, 7.276, -17.038], [6.376, 0.298, -16.823], [3.186, 0.297, -16.82], [1.594, 5.505, -15.681], [4.782, 5.5, -15.778], [1.594, 2.041, -15.315], [4.782, 2.055, -15.318], [4.782, 8.952, -15.317], [1.592, 8.975, -15.321], [6.372, 3.962, -13.791], [3.192, 3.962, -13.79], [3.194, 7.034, -13.775], [6.371, 7.035, -13.775], [-0.002, 0.34, -13.458], [3.191, 0.342, -13.458], [1.594, 5.493, -13.528], [4.783, 5.494, -13.745], [4.782, 2.439, -11.988], [1.593, 2.437, -12.012], [1.595, 8.576, -12.042], [4.782, 8.524, -12.012], [1.594, 0.37, -11.952], [4.782, 0.372, -11.954], [4.782, 3.166, -10.12], [1.594, 3.19, -10.109], [1.594, 10.421, -10.018], [4.782, 10.437, -10.024], [4.782, 8.508, -10.037], [1.594, 8.487, -10.055], [1.594, 5.074, -9.887], [4.782, 5.174, -10.38], [6.357, 5.826, -9.25], [3.207, 5.826, -9.25], [3.19, 7.797, -9.235], [6.375, 7.797, -9.235], [3.183, 0.672, -9.145], [0.005, 0.672, -9.145], [3.211, 2.602, -9.181], [6.354, 2.602, -9.181], [3.187, 8.418, -7.358], [6.378, 8.418, -7.358], [6.358, 5.2, -7.361], [3.207, 5.2, -7.361], [3.188, 3.251, -7.341], [6.376, 3.251, -7.341], [3.187, 10.373, -7.33], [0.001, 10.373, -7.33], [1.594, 5.832, -6.454], [4.782, 5.843, -6.442], [4.782, 0.64, -6.425], [1.594, 0.642, -6.423], [1.594, 7.789, -6.445], [4.782, 7.801, -6.444], [1.594, 2.6, -6.434], [4.782, 2.596, -6.432], [4.783, -0.002, -4.592], [4.783, 8.431, -4.596], [4.783, 5.196, -4.598], [4.783, 3.241, -4.594], [1.594, -0.002, -4.592], [1.594, 8.43, -4.597], [1.594, 5.196, -4.606], [1.594, 3.241, -4.594], [3.188, 7.792, -3.682], [3.188, 5.836, -3.682], [3.188, 2.599, -3.682], [3.188, 0.642, -3.682], [6.377, 7.792, -3.682], [6.377, 5.836, -3.682], [6.377, 2.599, -3.682], [6.377, 0.642, -3.682], [6.377, 0.002, -1.841], [6.377, 8.433, -1.841], [6.377, 5.196, -1.841], [6.377, 3.239, -1.841], [3.188, 0.002, -1.841], [3.188, 8.433, -1.841], [3.188, 5.196, -1.841], [3.188, 3.239, -1.841], [4.783, 7.792, -0.92], [4.783, 5.836, -0.92], [4.783, 2.599, -0.92], [4.783, 0.642, -0.92], [1.594, 7.792, -0.92], [1.594, 5.836, -0.92], [1.594, 2.599, -0.92], [1.594, 0.642, -0.92], [1.594, 0.002, 0.92], [1.594, 8.433, 0.92], [1.594, 5.196, 0.92], [1.594, 3.239, 0.92], [4.783, 0.002, 0.92], [4.783, 8.433, 0.92], [4.783, 5.196, 0.92], [4.783, 3.239, 0.92], [6.377, 7.792, 1.841], [6.377, 5.836, 1.841], [6.377, 2.599, 1.841], [6.377, 0.642, 1.841], [3.188, 7.792, 1.841], [3.188, 5.836, 1.841], [3.188, 2.599, 1.841], [3.188, 0.642, 1.841], [3.188, 0.002, 3.682], [3.188, 8.433, 3.682], [3.188, 5.196, 3.682], [3.188, 3.239, 3.682], [6.377, 0.002, 3.682], [6.377, 8.433, 3.682], [6.377, 5.196, 3.682], [6.377, 3.239, 3.682], [1.607, 7.804, 4.607], [1.591, 5.845, 4.592], [1.6, 2.602, 4.597], [1.591, 0.652, 4.591], [4.793, 7.786, 4.572], [4.779, 5.83, 4.587], [4.769, 2.583, 4.609], [4.776, 0.634, 4.62], [4.758, 5.167, 6.42], [1.587, 5.19, 6.424], [1.548, 10.44, 6.422], [4.878, 8.419, 6.382], [4.755, 10.381, 6.481], [1.61, 3.242, 6.447], [4.706, 3.229, 6.456], [1.673, 8.46, 6.464], [6.356, 2.798, 7.295], [3.37, 7.624, 7.368], [3.174, 5.724, 7.328], [6.355, 5.772, 7.328], [0.083, 7.722, 7.33], [6.347, 0.776, 7.355], [3.14, 0.612, 7.446], [3.142, 2.615, 7.51], [2.677, 9.486, 9.019], [6.233, 5.379, 9.301], [3.002, 5.35, 9.297], [6.198, 3.262, 9.343], [6.001, 1.193, 9.406], [3.012, 3.274, 9.387], [6.051, 8.84, 9.441], [3.009, 1.481, 10.293], [2.865, 8.521, 11.043], [1.358, 3.49, 11.067], [4.564, 3.584, 11.089], [4.478, 6.901, 11.192], [1.334, 6.872, 11.247], [6.108, 8.363, 11.352], [4.511, 10.016, 11.538], [1.257, 10.116, 11.564], [6.129, 1.632, 12.911], [2.948, 5.049, 12.903], [6.144, 5.03, 12.904], [2.955, 1.692, 12.946], [2.92, 8.473, 13.209], [6.116, 8.444, 13.368], [4.557, 3.316, 14.451], [1.359, 3.31, 14.453], [4.531, 6.717, 14.61], [1.35, 6.712, 14.623], [4.541, 10.276, 14.657], [1.353, 10.277, 14.657], [2.957, 5.028, 16.202], [2.958, 1.622, 16.148], [2.953, 8.488, 16.259], [6.144, 5.038, 16.196], [6.145, 1.623, 16.152], [6.142, 8.484, 16.314], [1.369, 3.308, 17.752], [1.366, 10.232, 17.819], [1.365, 6.776, 17.87], [4.552, 3.308, 17.751], [4.555, 10.23, 17.818], [4.558, 6.775, 17.865], [2.963, 5.065, 19.422], [2.964, 1.594, 19.285], [2.964, 8.455, 19.448], [6.152, 5.068, 19.407], [6.152, 1.588, 19.316], [6.152, 8.45, 19.456]]}}], "notes_on_the_results": {"notes": ["in its cell the two crystals have mixed, so the interface isn't abrupt: the barrier there is that of the mixed layer found, and not of the contact's own crystal and face, and the interface energy includes the heat of that reaction, as far as this thin cell and short search let it go", "the search could add or remove atoms at the chemical potentials given, as if from a reservoir, and the interface energy includes what that gained; had the two crystals been their only source, with pure elements left over, the same cells would give 1.51 J/m², or less if those elements reacted in turn"]}, "run_times": ["structure search with the learned potential PET-MAD (184 atoms): 906 s on 16 vCPUs (AMD EPYC).", "r²SCAN relaxation in our DFT code (184 atoms): 644 s on 16 vCPUs (AMD EPYC).", "r²SCAN single point in our DFT code (184 atoms): 1,722 s on 16 vCPUs (AMD EPYC)."]}